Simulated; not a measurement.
{"series": "recombinative desorption, as the site changes (reaction: Cl* + H* → HCl(g); crystal: Si; face: (001)-2×1; cover of the other sites: H; a guest atom: with one Ge atom in the nearest like top site that isn't bonded to the site)", "what_changes": "the site", "about": "These values are gathered from the members' own records, and the series may have further members that aren't given here. A pair of members is compared in the methods that have both. The methods disagree on it if two put it in opposite orders, each by more than any stated margin, and it's otherwise too close to tell if one is within that margin. Signs are counted likewise. A percentage is null where the mean size is within the margin. Agreement between methods doesn't show that they're right.", "quantities": [{"quantity": "the largest rise on the whole way from the reactants to the products, any desorption included, in eV", "methods_and_checks": ["Plane-wave PAW DFT on slabs in the DFT code, with no zero-point terms. A learned potential proposed the structures, r²SCAN+rVV10 converged them, and any other method is a single point on those. This sort of step missed our check against measurements. Against 6 measured barriers to the desorption of H₂ from Si, Ge and diamond, and of HCl and HBr from Ge, with zero-point terms added and the lowest of our mechanisms for each, r²SCAN+rVV10 was off by 0.33 eV on average (15% of their mean size), and too high in 4. On the same structures the error was 0.34 eV (15%) in HSE06-D3(BJ), 0.43 eV (19%) in rev-vdW-DF2, 0.49 eV (21%) in RPBE. Of 8 differences over 0.3 eV between those cases, r²SCAN+rVV10 had the right sign in 8, and was off by 0.63 eV (39%) on average. Most of the references rest on desorption peaks with an assumed prefactor, and are uncertain by about 15%. The largest misses, on diamond, are each for one mechanism. RPBE has no dispersion term, so can put a state that dispersion binds, as it does a large adsorbed molecule, far too high. The methods' agreement is therefore also counted without it. A value “on a cluster” is a hybrid's on the slab, corrected to the named method on a cluster that is cut from it, and so isn't independent of that hybrid's."], "members": [{"member": "at neighbouring atoms of two dimers in one row (Si–Cl and Si–H)", "note": "Its own record lists a doubt. Its saddle is very loose, or another motion's.", "r²SCAN+rVV10": 3.16, "CCSD(T) on a cluster": 3.23, "HSE06-D3(BJ)": 3.15, "rev-vdW-DF2": 3.1, "RPBE": 2.86, "ωB97M-V on a cluster": 3.24}, {"member": "at the two atoms of one dimer (Si–Cl and Si–H)", "note": "No saddle was found. Its own record lists a doubt.", "r²SCAN+rVV10": 3.07, "CCSD(T) on a cluster": 2.99, "HSE06-D3(BJ)": 3.02, "rev-vdW-DF2": 2.82, "RPBE": 2.5, "ωB97M-V on a cluster": 3.12}], "agreement": {"margin": 0.03, "all methods but CCSD(T) on a cluster and RPBE and ωB97M-V on a cluster": {"on_each_member's_sign": {"agree": 2, "disagree": 0}, "on_each_pair's_order": {"agree": 1, "disagree": 0}}, "all methods": {"on_each_member's_sign": {"agree": 2, "disagree": 0}, "on_each_pair's_order": {"agree": 1, "disagree": 0}}, "HSE06-D3(BJ) against r²SCAN+rVV10": {"on_each_member's_sign": {"agree": 2, "disagree": 0}, "on_each_pair's_order": {"agree": 1, "disagree": 0}, "mean_difference": -0.03, "mean_absolute_difference_as_percent_of_the_mean_size": 1.0, "mean_absolute_difference_in_changes_between_members_as_percent_of_their_mean_size": 44.4}, "rev-vdW-DF2 against r²SCAN+rVV10": {"on_each_member's_sign": {"agree": 2, "disagree": 0}, "on_each_pair's_order": {"agree": 1, "disagree": 0}, "mean_difference": -0.155, "mean_absolute_difference_as_percent_of_the_mean_size": 5.0, "mean_absolute_difference_in_changes_between_members_as_percent_of_their_mean_size": 211.1}, "CCSD(T) on a cluster against r²SCAN+rVV10": {"on_each_member's_sign": {"agree": 2, "disagree": 0}, "on_each_pair's_order": {"agree": 1, "disagree": 0}, "mean_difference": -0.005, "mean_absolute_difference_as_percent_of_the_mean_size": 2.4, "mean_absolute_difference_in_changes_between_members_as_percent_of_their_mean_size": 166.7}, "RPBE against r²SCAN+rVV10": {"on_each_member's_sign": {"agree": 2, "disagree": 0}, "on_each_pair's_order": {"agree": 1, "disagree": 0}, "mean_difference": -0.435, "mean_absolute_difference_as_percent_of_the_mean_size": 14.0, "mean_absolute_difference_in_changes_between_members_as_percent_of_their_mean_size": 300.0}, "ωB97M-V on a cluster against r²SCAN+rVV10": {"on_each_member's_sign": {"agree": 2, "disagree": 0}, "on_each_pair's_order": {"agree": 1, "disagree": 0}, "mean_difference": 0.065, "mean_absolute_difference_as_percent_of_the_mean_size": 2.1, "mean_absolute_difference_in_changes_between_members_as_percent_of_their_mean_size": 33.3}}}, {"quantity": "the reaction energy, in eV", "methods_and_checks": ["Plane-wave PAW DFT on slabs in the DFT code, with no zero-point terms. A learned potential proposed the structures, r²SCAN+rVV10 converged them, and any other method is a single point on those. This sort of step missed our check against measurements. Against 6 measured barriers to the desorption of H₂ from Si, Ge and diamond, and of HCl and HBr from Ge, with zero-point terms added and the lowest of our mechanisms for each, r²SCAN+rVV10 was off by 0.33 eV on average (15% of their mean size), and too high in 4. On the same structures the error was 0.34 eV (15%) in HSE06-D3(BJ), 0.43 eV (19%) in rev-vdW-DF2, 0.49 eV (21%) in RPBE. Of 8 differences over 0.3 eV between those cases, r²SCAN+rVV10 had the right sign in 8, and was off by 0.63 eV (39%) on average. Most of the references rest on desorption peaks with an assumed prefactor, and are uncertain by about 15%. The largest misses, on diamond, are each for one mechanism. RPBE has no dispersion term, so can put a state that dispersion binds, as it does a large adsorbed molecule, far too high. The methods' agreement is therefore also counted without it. A value “on a cluster” is a hybrid's on the slab, corrected to the named method on a cluster that is cut from it, and so isn't independent of that hybrid's."], "members": [{"member": "at neighbouring atoms of two dimers in one row (Si–Cl and Si–H)", "note": "Its own record lists a doubt.", "r²SCAN+rVV10": 3.16, "HSE06-D3(BJ)": 3.15, "rev-vdW-DF2": 3.1, "RPBE": 2.75}, {"member": "at the two atoms of one dimer (Si–Cl and Si–H)", "note": "Its own record lists a doubt.", "r²SCAN+rVV10": 3.07, "CCSD(T) on a cluster": 2.99, "HSE06-D3(BJ)": 3.02, "rev-vdW-DF2": 2.82, "RPBE": 2.5, "ωB97M-V on a cluster": 3.12}], "agreement": {"margin": 0.03, "all methods but RPBE and CCSD(T) on a cluster and ωB97M-V on a cluster": {"on_each_member's_sign": {"agree": 2, "disagree": 0}, "on_each_pair's_order": {"agree": 1, "disagree": 0}}, "all methods": {"on_each_member's_sign": {"agree": 2, "disagree": 0}, "on_each_pair's_order": {"agree": 1, "disagree": 0}}, "HSE06-D3(BJ) against r²SCAN+rVV10": {"on_each_member's_sign": {"agree": 2, "disagree": 0}, "on_each_pair's_order": {"agree": 1, "disagree": 0}, "mean_difference": -0.03, "mean_absolute_difference_as_percent_of_the_mean_size": 1.0, "mean_absolute_difference_in_changes_between_members_as_percent_of_their_mean_size": 44.4}, "rev-vdW-DF2 against r²SCAN+rVV10": {"on_each_member's_sign": {"agree": 2, "disagree": 0}, "on_each_pair's_order": {"agree": 1, "disagree": 0}, "mean_difference": -0.155, "mean_absolute_difference_as_percent_of_the_mean_size": 5.0, "mean_absolute_difference_in_changes_between_members_as_percent_of_their_mean_size": 211.1}, "RPBE against r²SCAN+rVV10": {"on_each_member's_sign": {"agree": 2, "disagree": 0}, "on_each_pair's_order": {"agree": 1, "disagree": 0}, "mean_difference": -0.49, "mean_absolute_difference_as_percent_of_the_mean_size": 15.7, "mean_absolute_difference_in_changes_between_members_as_percent_of_their_mean_size": 177.8}}}]}